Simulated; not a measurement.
{"material": "amorphous Sb₄₀Ge₂₄Se₃₆", "nominal_atomic_percent": {"Ge": 24.0, "Sb": 40.0, "Se": 36.0}, "how_its_cells_were_made": "A learned potential (a NEP) cooled 6 melts of about 100 atoms (starting temperature 1200 K) at 0.7 K/ps, under 0.3 GPa, and another, PET-MAD, annealed them. VASP, in r²SCAN+rVV10 without spin, then relaxed each glass's atoms and volume at 0 K. The melts were cooled under a load, which was chosen to bring six trial glasses near their measured densities. So fast a quench leaves more disorder than a real glass has, and the composition may really crystallise or unmix.", "cell": "Number 4 of 6. One cell's values scatter about the glass's.", "atoms_in_the_cell": {"Ge": 24, "Sb": 40, "Se": 36}, "structure": {"method": "A learned potential's quench, last relaxed in r²SCAN+rVV10 by our DFT code.", "cubic_cell_side_angstrom": 14.388, "positions_angstrom": {"Ge": [[9.26, 9.9, 12.05], [4.35, 3.2, 10.62], [4.41, 9.32, 3.36], [4.03, 2.92, 6.31], [2.85, 10.27, 6.96], [1.8, 13.6, 14.13], [2.75, 13.63, 8.7], [6.03, 11.61, 0.66], [11.04, 6.87, 0.86], [8.53, 2.81, 10.64], [5.46, 4.63, 5.14], [3.31, 8.29, 1.32], [4.64, 7.74, 6.41], [6.9, 7.67, 14.28], [12.59, 6.82, 8.26], [8.06, 2.13, 5.19], [6.46, 0.6, 3.75], [11.35, 8.58, 4.32], [12.57, 5.55, 2.35], [10.55, 4.26, 10.22], [5.04, 2.2, 8.43], [4.38, 5.12, 13.74], [10.41, 13.58, 5.74], [13.17, 9.33, 13.47]], "Sb": [[8.09, 4.81, 4.69], [6.23, 3.68, 12.45], [13.68, 10.64, 8.41], [5.26, 6.35, 1.51], [8.84, 5.76, 14.18], [10.47, 5.19, 7.73], [5.96, 2.69, 2.0], [3.31, 6.02, 4.43], [14.25, 11.79, 11.16], [11.36, 1.02, 8.64], [0.63, 1.17, 5.72], [14.25, 7.43, 6.18], [9.76, 6.64, 11.29], [7.61, 2.57, 7.91], [2.19, 3.84, 2.8], [8.88, 7.48, 8.54], [7.15, 6.03, 10.35], [2.1, 4.73, 6.75], [10.93, 9.39, 1.8], [6.41, 1.18, 13.97], [2.19, 1.87, 11.48], [10.01, 0.82, 1.75], [3.71, 13.86, 12.25], [8.64, 11.17, 4.21], [2.69, 12.62, 3.03], [0.59, 5.25, 13.54], [13.13, 3.58, 10.52], [12.58, 3.65, 13.37], [13.74, 0.82, 13.69], [0.71, 6.18, 1.87], [6.03, 8.28, 11.78], [1.9, 11.06, 0.67], [3.41, 6.95, 12.04], [8.68, 0.29, 9.37], [7.16, 12.14, 10.3], [14.31, 1.99, 1.89], [9.21, 1.78, 13.52], [8.57, 3.84, 2.07], [10.3, 13.8, 12.23], [11.74, 13.34, 0.31]], "Se": [[7.94, 13.64, 2.23], [11.99, 3.21, 2.38], [11.96, 8.93, 9.28], [2.39, 9.62, 4.72], [11.03, 12.23, 3.89], [4.95, 9.99, 7.87], [2.64, 12.1, 10.57], [12.17, 13.31, 7.3], [4.16, 10.12, 14.1], [13.98, 0.07, 3.58], [11.69, 10.81, 12.34], [12.47, 7.06, 13.28], [3.17, 0.29, 1.49], [3.42, 5.34, 10.01], [11.89, 6.23, 4.6], [9.48, 9.02, 5.65], [1.37, 1.11, 9.03], [7.95, 12.05, 12.75], [7.61, 9.64, 1.06], [9.18, 10.72, 9.68], [3.15, 1.08, 5.05], [2.6, 3.5, 14.14], [1.29, 8.81, 8.21], [10.43, 1.56, 5.46], [5.03, 14.18, 8.43], [1.83, 12.44, 6.87], [6.2, 8.37, 4.6], [13.25, 9.66, 5.31], [5.15, 11.63, 3.16], [12.48, 0.24, 10.84], [8.27, 12.74, 6.3], [0.36, 3.7, 5.02], [5.77, 5.66, 7.3], [14.03, 5.99, 9.98], [13.48, 9.73, 1.43], [0.76, 9.52, 12.19]]}}, "density": {"method": "The volume that VASP's r²SCAN+rVV10 gave after the learned potential's quench.", "known_error": "It was about 4% under the measured density in 32 chalcogenide glasses and films.", "g_per_cm3": 5.27}, "thermal_conductivity": {"method": "Calculated by the harmonic theory of Allen and Feldman, in r²SCAN+rVV10 without spin, by our plane-wave PAW DFT code. That relaxed the cell's atoms again at its volume, to 0.003 eV/Å, and found its force constants by perturbation theory, at 300 eV and Γ. They were interpolated to 4×4×4 wavevectors. The long-ranged forces of the Born charges are left out in this cell, where the filled and empty levels at that k-point, which may be a defect's, lie within 0.5 eV, and the levels there are smeared by 0.05 eV. A mode's diffusivity sums its couplings to the others by the heat flux, and we gave that sum's delta function a Gaussian's standard deviation of 0.37 meV, which is four spacings of the lower half of the modes. The modes have Bose–Einstein statistics, and the structure is frozen at every temperature. Anharmonicity, the long free paths of sound waves, any electrons' heat and a film's interfaces are left out.", "known_error": "It usually reads low, and it failed its check on changes. For about 35 chalcogenide glasses and films at room temperature, it gave a median of about 0.75 of the measured value, and 0.6 to 1.15 for eight in ten. Most bulk selenides read about 0.7, as did Ge₂Sb₂Te₅, the best-measured film, while one laboratory's films and two Te-rich glasses mostly read high. It followed the changes among bulk Ge–Ga–Se glasses, but among like tellurides it did worse than assuming none. Other temperatures are unchecked, and many such glasses soften or crystallise below 600 K.", "cautions": ["Some of these results are doubtful; see the notes after them."], "at_300_k_w_per_m_k": 0.152, "along_x_y_and_z_at_300_k_w_per_m_k": [0.142, 0.154, 0.16], "by_temperature_w_per_m_k": {"100 K": 0.142, "150 K": 0.148, "200 K": 0.15, "250 K": 0.151, "300 K": 0.152, "400 K": 0.153, "500 K": 0.153, "600 K": 0.153}, "notes_on_the_results": {"cautions": ["In this cell, some interpolated modes away from Γ are imaginary, and are left out."]}}, "run_times": ["r²SCAN+rVV10 relaxation, perturbation theory and Allen–Feldman sums in our DFT code (100 atoms): 1,055 s on 16 vCPUs (AMD EPYC)."]}